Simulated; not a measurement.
{"formula": "Ag5Br7", "space_group": "P-1", "property": "Bader charges", "method": {"name": "r²SCAN+rVV10, with Bader's analysis of the density", "program": "our DFT code", "known_error": "In our tests on over 100 crystals, our DFT code's and VASP's mean charges of an element differed by 0.01 e in the median, and by about 0.3 e at most, in perchlorates, where our DFT code's match a calculation with all the electrons."}, "notes": ["Sites are numbered by element in the order of the structure's list, and are given only where an element's atoms differ by 0.05 e or more.", "A Bader charge is not an oxidation state: in a salt it's usually smaller, and in an alloy it also counts how the atoms share the space.", "Our own script averages the atoms' charges, and gives any maximum of the density on a bond between two like atoms of a non-metal or metalloid to those atoms.", "Electrons between the atoms, as in an electride, count as an atom's unless the density has a maximum there."], "caution": "The crystal's structure or ground state is in some doubt; see the notes after the results.", "structure": {"cell": {"a": 3.827, "b": 6.641, "c": 12.74, "alpha": 75.39, "beta": 81.85, "gamma": 75.12}, "sites": [["Ag", "1a", 0, 0, 0], ["Ag", "2i", 0.1983, 0.4, 0.1646], ["Ag", "2i", 0.3637, 0.2229, 0.5814], ["Br", "1b", 0, 0, 0.5], ["Br", "2i", 0.1965, 0.8982, 0.7893], ["Br", "2i", 0.2706, 0.5388, 0.3594], ["Br", "2i", 0.3744, 0.3047, 0.9278]], "relaxed_in": "r²SCAN+rVV10", "starting_structure": "a calculated one from the Alexandria database"}, "values": {"mean_charges_e": {"Ag": 0.59, "Br": -0.42}, "charges_of_unlike_sites_e": {"Br1": -0.38, "Br2": -0.44, "Br3": -0.43, "Br4": -0.42}, "mean_basin_volumes_Å3": {"Ag": 19.0, "Br": 29.5}}, "ground_state": {"method": "r²SCAN+rVV10", "program": "our DFT code", "energy_above_hull_meV_per_atom": 16, "magnetic_order": "none"}, "notes_on_the_results": {"notes": ["The remaining notes are on the crystal's structure and ground state.", "The crystal's relaxation moved far from the starting structure.", "By the formula's charges, there are holes on its Ag or its anions, which r²SCAN+rVV10 may spread too far. So the real crystal may have moments or a gap, as most other salts with such holes do in our calculations."]}, "run_times": {"this_property": ["Our DFT code, r²SCAN+rVV10 single point with Bader charges (12 atoms, 336 k-points): 48 s on 16 vCPUs (Intel Xeon)."]}}